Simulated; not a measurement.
{"formula": "Ba3In2O5F2", "space_group": "I4/mmm", "property": "Seebeck coefficient against doping and temperature", "of": {"carriers": "electrons"}, "method": {"name": "Boltzmann equation at a constant relaxation time, on r²SCAN's bands with spin–orbit coupling", "program": "The DFT code and BoltzTraP2 26.3.1", "known_error": "In our only tests with gaps over 1 eV in r²SCAN, on three oxides and TiCoSb, whose gaps reach 2.2 eV, it fell short of all 14 measured coefficients, typically by a third. Our checks add no k-points between the lines that a note describes, so a value can occasionally be off by several times what they show, above all where many bands cross near an edge, as in a supercell."}, "notes": ["Each mass is that of one parabolic band with as many electrons and the same conductivity or Seebeck coefficient.", "The values without an axis are for grains of all orientations side by side.", "While one sign of carrier conducts, the coefficient depends on how the relaxation time changes with energy, and not on its length. The second set of values has scattering in proportion to the density of states, which in doped crystals missed measurements by more, nearly always falling short, and sometimes had the wrong sign.", "The highest power factor is sought among the dopings of 10¹⁷ to 10²¹ per cm³ that give the coefficient the carriers' own sign, and leave the Fermi level within 0.5 eV of the gap.", "Doping only moves the Fermi level in the static crystal's bands, which is crude at 10²¹ per cm³. Phonon drag and polarons are left out, and whether the crystal can be so doped or so heated isn't calculated.", "The remaining notes are on the crystal's structure and ground state.", "The gap of an oxide of Zn, Cd, In or tetravalent Sn in r²SCAN is often half the real one."], "caution": "Some of these results are doubtful; see the notes after them.", "structure": {"cell": {"a": 4.2, "c": 22.729}, "sites": [["Ba", "2a", 0, 0, 0], ["Ba", "4e", 0, 0, 0.1765], ["In", "4e", 0, 0, 0.4082], ["O", "2b", 0, 0, 0.5], ["O", "8g", 0, 0.5, 0.1039], ["F", "4e", 0, 0, 0.296]], "relaxed_in": "r²SCAN", "starting_structure": "a calculated one from the Materials Project"}, "values": {"net_doping_per_cm3": [1e+18, 1e+19, 1e+20, 1e+21], "seebeck_coefficient_microvolt_per_K": {"300 K": [-381, -194, -63, null], "600 K": [-476, -281, -111, null], "900 K": [-526, -330, -145, null]}, "seebeck_coefficient_with_scattering_by_density_of_states_microvolt_per_K": {"300 K": [-329, -146, -44, null], "600 K": [-422, -231, -87, null], "900 K": [-482, -288, -122, null]}, "seebeck_coefficient_by_axis_microvolt_per_K": {"a": {"300 K": [-383, -197, -66, null], "600 K": [-480, -286, -114, null], "900 K": [-531, -334, -149, null]}, "c": {"300 K": [-362, -172, -15, null], "600 K": [-429, -232, -45, null], "900 K": [-463, -265, -71, null]}}, "conductivity_over_relaxation_time_1e18_per_ohm_m_s": {"300 K": [0.077, 0.76, 6.9, null], "600 K": [0.073, 0.72, 6.7, null], "900 K": [0.069, 0.69, 6.5, null]}, "conductivity_over_relaxation_time_by_axis_1e18_per_ohm_m_s": {"a": {"300 K": [0.1, 1.0, 9.7, null], "600 K": [0.099, 0.99, 9.5, null], "900 K": [0.096, 0.96, 9.3, null]}, "c": {"300 K": [0.027, 0.26, 1.3, null], "600 K": [0.02, 0.19, 1.1, null], "900 K": [0.015, 0.14, 0.89, null]}}, "fermi_level_above_the_conduction_band_bottom_eV": {"300 K": [-0.05, 0.02, 0.17, null], "600 K": [-0.15, -0.03, 0.16, null], "900 K": [-0.28, -0.1, 0.14, null]}, "conductivity_mass_in_electron_masses": {"300 K": [0.37, 0.37, 0.41, null], "600 K": [0.39, 0.39, 0.42, null], "900 K": [0.41, 0.41, 0.43, null]}, "seebeck_mass_in_electron_masses": {"300 K": [0.42, 0.42, 0.46, null], "600 K": [0.43, 0.44, 0.44, null], "900 K": [0.43, 0.43, 0.42, null]}, "highest_power_factor_over_relaxation_time_1e10_W_per_m_K2_s": {"300 K": 3.2, "600 K": 8.6, "900 K": 14}, "doping_at_that_power_factor_per_cm3": {"300 K": 3e+19, "600 K": 6e+19, "900 K": 9e+19}, "seebeck_coefficient_at_that_power_factor_microvolt_per_K": {"300 K": -118, "600 K": -144, "900 K": -157}, "gap_of_these_bands_eV": 2.42}, "ground_state": {"method": "r²SCAN", "program": "dft", "energy_above_hull_meV_per_atom": 10, "magnetic_order": "none"}, "notes_on_the_results": {"notes": ["The bands have a gap of 2.42 eV, against a gap of 2.42 eV without spin–orbit coupling.", "Within 0.3 eV of their bottom, the conduction bands have minima at Γ (one valley).", "The sums count the calculated bands' states within 1.2 eV of the band edges, with BoltzTraP2's limit on the Fermi function's argument (fd._FD_XMAX) set to 60. For the second set, our script finds the mean squared velocity at each energy in bins of 0.005 meV, on up to eight randomly shifted k-meshes.", "BoltzTraP2 interpolated the bands from 214 k-points that symmetry leaves distinct, and misses further points near the edges by about 1 meV. The crystal's lattice planes lie up to 11.4 Å apart, so each k-point near a band edge was put on a line of 12 across the zone, at right angles to those planes. As a check, the sums were repeated with lines of half as many, and with a Fourier series that is smoother from one line to the next, each time with other random shifts. That changes the given tables of Seebeck coefficients and conductivities by 1% or less, with a coefficient's size taken as at least 86 μV/K and at most 500.", "A null Seebeck coefficient at one doping is where the Fermi level would lie over 0.5 eV beyond the gap, which wasn't calculated."]}, "run_times": {"this_property": ["r²SCAN+SOC single point with band energies, 3 runs (12 atoms, 49 k-points): from 12 s (bands at 41 k-points) to 21 s (bands at 84 k-points) on 16 vCPUs (AMD EPYC), summing to 48 s.", "r²SCAN+SOC single point with band energies (12 atoms, 49 k-points, bands at 105 k-points): 3.1 min on 4 vCPUs (Intel Xeon).", "BoltzTraP2, band interpolation and Boltzmann transport, 3 runs (12 atoms, 9 bands): from 9 s (151 irreducible k-points) to 14 s (214 irreducible k-points) on 4 vCPUs (AMD EPYC), summing to 37 s.", "BoltzTraP2, band interpolation and search for valleys (12 atoms, 9 bands, 115 irreducible k-points): 3 s on 4 vCPUs (Intel Xeon).", "Together these used 28 vCPU-minutes."]}}